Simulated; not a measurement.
{"formula": "CaCo2(PO4)2", "space_group": "P-1", "property": "band gap", "method": {"name": "HSE06, without phonons or spin–orbit coupling", "program": "dft", "known_error": "In our tests on 44 magnetic insulators of 3d metals, HSE06 missed the measured gap, mostly an edge of absorption, by 0.7 eV on average, and was usually too wide."}, "notes": ["The least direct gap is taken within one spin.", "HSE06's band edges were sought on its k-mesh, at points where the ground state's bands lie at or near their edges, and where its own levels pointed to a narrower gap. So a place that symmetry doesn't fix is usually taken from those bands, and is only rough.", "Excitations within a partly filled d shell can absorb light far below this gap.", "Coordinates of k are in the reciprocal axes of the conventional cell.", "The remaining notes are on the crystal's structure and ground state.", "r²SCAN+U can choose the wrong magnetic order, or give one to a crystal that really has none."], "values": {"band_gap_eV": 4.83, "gap_type": "between opposite spins", "valence_top_at": "zone-boundary point k = (0, 0, 0.5)", "conduction_bottom_at": "zone-boundary point k = (0.5, 0, 0)", "least_direct_gap_eV": 5.1, "least_direct_gap_at": "near k = (0.4, −0.25, 0.27)", "sizes_of_the_largest_moments_within_atomic_spheres_μB": {"Co": 2.56}}, "structure": {"cell": {"a": 4.979, "b": 8.469, "c": 8.99, "alpha": 113.88, "beta": 102.62, "gamma": 94.56}, "sites": [["Ca", "2i", 0.2252, 0.2327, 0.0563], ["Co", "2i", 0.1582, 0.4203, 0.7153], ["Co", "2i", 0.3742, 0.1088, 0.4128], ["P", "2i", 0.1114, 0.7831, 0.696], ["P", "2i", 0.3149, 0.7059, 0.1772], ["O", "2i", 0.0073, 0.381, 0.2891], ["O", "2i", 0.0067, 0.3313, 0.8558], ["O", "2i", 0.0341, 0.9418, 0.8278], ["O", "2i", 0.0543, 0.2272, 0.4785], ["O", "2i", 0.3826, 0.7516, 0.0421], ["O", "2i", 0.4263, 0.7944, 0.71], ["O", "2i", 0.4353, 0.8667, 0.3549], ["O", "2i", 0.4345, 0.5499, 0.1948]], "relaxed_in": "r²SCAN+U (U = 2.3 eV on Co)", "starting_structure": "a guess, made by putting other elements into another crystal's structure, and relaxing or resizing it with learned potentials"}, "ground_state": {"method": "r²SCAN+U", "program": "dft", "energy_above_hull_meV_per_atom": 0, "band_gap_eV": 3.68, "magnetic_order": "ferrimagnetic"}, "notes_on_the_results": {"notes": ["The valence top is in the spin of the negative moments, and the conduction bottom in the other.", "The remaining notes are on the crystal's structure and ground state.", "Its opposed Co moments are equal, as in an antiferromagnet, and it counts as ferrimagnetic only because no symmetry relates their sites."]}, "run_times": {"this_property": ["HSE06 single point with band energies (26 atoms, 16 k-points, bands at 6 k-points, spin-polarised): 73 s on 16 vCPUs (AMD EPYC)."]}}